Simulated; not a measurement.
{"formula": "MgCu14Si", "space_group": "Amm2", "property": "orbital make-up of the electronic states", "method": {"name": "r²SCAN, with Löwdin's projections of the states", "program": "our DFT code", "known_error": "In our tests on 61 crystals, our DFT code and VASP agreed within 0.05 eV on a centre and 1 point on a share nine times in ten, but another choice of orbitals often changes a share by 10 to 60% of itself, and typically moves a centre by 0.1 eV, or by 0.3 for an early metal's d and 0.7 for a metal's p."}, "notes": ["Our DFT code projects the states on free atoms' orbitals, made orthogonal by Löwdin's method, and our own script averages over energy, so counts and shares are approximate.", "A shell's centre is the mean energy of the middle 80% of its filled states, over all its element's atoms, and its marks are the means around their 10% and 90% points. Its count includes its share of the bonds, so a formally empty shell has one too.", "Energies are from the Fermi level, and states are counted down to −12 eV, or −17 for Si 3p. A shell may have gaps between its marks, so its centre is a mean and needn't be a level. Weight in a distant band can pull a mark far out, and the centre too.", "Densities of states are of both spins, and are converged to about 5%, except beside narrow peaks and in dips. Those at the Fermi level are averaged over about 0.1 eV, so beside a steep edge they take in its tail."], "caution": "Some of these results are doubtful; see the notes after them.", "values": {"filled_shells": {"Cu 3d": {"electrons_per_atom": 9.8, "centre_eV": -3.13, "lower_mark_eV": -4.6, "upper_mark_eV": -1.9}, "Si 3p": {"electrons_per_atom": 3.6, "centre_eV": -4.41, "lower_mark_eV": -7.3, "upper_mark_eV": -0.8}}, "states_at_the_fermi_level_per_eV_per_atom": 0.31, "mean_states_per_eV_per_atom_in_ranges_from_the_fermi_level": {"−1.5 to 0 eV": 0.37, "−0.3 to 0 eV": 0.34, "0 to 0.3 eV": 0.28, "0 to 1.5 eV": 0.26}, "shares_at_the_fermi_level_percent": {"Cu 3d": 29, "Si 3p": 9, "the rest": 62}, "states_at_the_fermi_level_per_eV_per_atom_of_its_element": {"Cu 3d": 0.1, "Si 3p": 0.47}}, "structure": {"cell": {"a": 8.301, "b": 5.263, "c": 8.68}, "sites": [["Mg", "2a", 0, 0, 0], ["Cu", "2b", 0.5, 0, 0.1477], ["Cu", "2b", 0.5, 0, 0.6476], ["Cu", "4c", 0.246, 0, 0.3218], ["Cu", "4c", 0.2587, 0, 0.8219], ["Cu", "4d", 0, 0.2455, 0.7483], ["Cu", "4e", 0.5, 0.2459, 0.3977], ["Cu", "8f", 0.254, 0.2455, 0.5728], ["Si", "2a", 0, 0, 0.5013]], "relaxed_in": "r²SCAN", "starting_structure": "a calculated one from the Alexandria database"}, "ground_state": {"method": "r²SCAN", "program": "our DFT code", "energy_above_hull_meV_per_atom": 61, "magnetic_order": "none"}, "notes_on_the_results": {"notes": ["Within 1.5 eV of the Fermi level the density of states, per eV and atom and averaged over about 0.1 eV, is highest (0.60) at the lower end of that range. Within 1.5 eV of the Fermi level it is lowest (0.23) at +1.00 eV.", "The rest of the states lies in shells that aren't named, such as most elements' outer s, or in no orbital, as between the atoms. At the Fermi level it is so large that the named shells are a poor description. Most metals' empty p shells aren't projected on, so their neighbours' counts and shares take in part of that weight."]}, "run_times": {"this_property": ["Our DFT code, r²SCAN single point with density of states (16 atoms, 320 k-points, 1,800-point k-mesh for the density of states): 2.0 min on 16 vCPUs (Intel Xeon)."]}}